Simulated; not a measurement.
{"formula": "CuAu", "space_group": "I4_1/amd", "property": "band gap", "method": {"name": "HSE06, without phonons or spin–orbit coupling", "program": "dft", "known_error": "In our tests HSE06 closed several narrow gaps, of up to 0.3 eV, and an optical one of 0.75 eV. A zero can also be false where the real crystal has a lower symmetry."}, "caution": "The crystal's structure or ground state is in some doubt; see the notes after the results.", "values": {"band_gap_eV": 0.0, "band_gap_with_spin_orbit_eV": null}, "structure": {"origin_choice": 2, "cell": {"a": 3.804, "c": 8.095}, "sites": [["Cu", "4a", 0, 0.75, 0.125], ["Au", "4b", 0, 0.25, 0.375]], "relaxed_in": "r²SCAN", "starting_structure": "a calculated one from the Alexandria database"}, "ground_state": {"method": "r²SCAN", "program": "dft", "energy_above_hull_meV_per_atom": 21, "band_gap_eV": 0.0, "band_gap_with_spin_orbit_eV": 0.0, "magnetic_order": "none"}, "notes_on_the_results": {"notes": ["HSE06 with spin–orbit coupling wasn't run, since so plain a metal would have no gap with it either.", "The remaining notes are on the crystal's structure and ground state.", "The crystal lies 21 meV per atom above another structure of this formula, a measured one (COD 9004223) in space group P4/mmm."]}, "run_times": {"this_property": ["HSE06 single point with band energies (4 atoms, 245 k-points, bands at 8 k-points): 11 s on 16 vCPUs (Intel Xeon)."]}}